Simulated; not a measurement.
{"formula": "C3H7N4Cl", "space_group": "C2/c", "property": "relaxed structure and formation energy", "method": {"name": "r²SCAN+rVV10", "program": "dft", "known_error": "On molecular and organic crystals with hydrogen in our tests, none with a Hubbard U, it put 14 formation energies 0.1 eV per atom below their measured enthalpies, and made volumes 5% too small, on average. Its competing phases and elements may have used any of our builds. Put on one zero, their energies agreed within 0.13 meV per atom in nine of ten, but about one magnetic run in fifty ended in another state."}, "notes": ["The hull is built from a list of measured and predicted phases of these elements, in the same method. Most of those were relaxed by a learned potential and then loosely by DFT, which in a few left the potential's cell as it was.", "The formation energy leaves out zero-point energy, which matters with so much hydrogen, and in our tests those of compounds rich in N–H bonds lay 0.06 to 0.19 eV per atom below their measured enthalpies.", "The cohesive energy is relative to free atoms, and not to free molecules.", "An organic compound can lie far above the hull and still keep, since its bonds change only over high barriers.", "A label such as C1 counts that element's sites, in the structure's order.", "The formation energy is relative to graphite, H₂ molecules, N₂ molecules and Cl₂ molecules.", "Our list of phases has no other structure of this formula, so none was compared.", "In a crystal of molecules, the gap in r²SCAN+rVV10 was typically 35 to 45% narrower than by G₀W₀ in our tests."], "structure": {"cell": {"a": 4.573, "b": 16.177, "c": 7.646, "beta": 97.59}, "sites": [["C", "4e", 0, 0.1474, 0.25], ["C", "8f", 0.12, 0.0168, 0.3132], ["H", "4e", 0, 0.2139, 0.25], ["H", "8f", -0.007, 0.3242, 0.5695], ["H", "8f", 0.1759, 0.3587, 0.4138], ["H", "8f", 0.2472, 0.0327, 0.8808], ["N", "8f", 0.0801, 0.3768, 0.5221], ["N", "8f", 0.1875, 0.0982, 0.3505], ["Cl", "4e", 0, 0.7993, 0.25]], "relaxed_in": "r²SCAN+rVV10", "before_relaxation": {"source": "a measured one from the Crystallography Open Database", "space_group": "C2/c", "cell": {"a": 4.661, "b": 16.297, "c": 7.823, "beta": 98.52}, "sites": [["C", "4e", 0, 0.1472, 0.25], ["C", "8f", 0.1167, 0.0179, 0.313], ["H", "4e", 0, 0.2049, 0.25], ["H", "8f", 0.008, 0.3327, 0.563], ["H", "8f", 0.169, 0.3618, 0.434], ["H", "8f", 0.2141, 0.0283, 0.8648], ["N", "8f", 0.0878, 0.3767, 0.5205], ["N", "8f", 0.183, 0.0988, 0.3502], ["Cl", "4e", 0, 0.7986, 0.25]]}}, "values": {"formation_energy_eV_per_atom": -0.1, "energy_above_hull_meV_per_atom": 298, "cohesive_energy_eV_per_atom": 4.1, "band_gap_eV": 4.45, "gap_is_direct": false, "least_direct_gap_eV": 4.51, "density_g_per_cm3": 1.59, "volume_Å3_per_atom": 9.34, "magnetic_order": "none", "dimensions_of_bonding": 0, "is_polar": false, "nearest_neighbours_Å": {"H–N": 1.02, "C–H": 1.08, "C–N": 1.34, "H–Cl": 2.28}, "neighbours": {"C1": "1 H at 1.08 Å and 2 N at 1.34 Å (N–C–N 107°)", "C2": "1 H at 1.08 Å, 1 C at 1.36 Å and 1 N at 1.37 Å (C–C–N 107°)", "H1 and H4": "1 C at 1.08 Å", "H2 and H3": "1 N at 1.02 to 1.03 Å, facing 1 Cl at 2.28 to 2.43 Å (N–H···Cl 155 to 160°)", "N1": "2 H at 1.02 and 1.03 Å (106° apart) and 1 N at 1.40 Å", "N2": "2 C at 1.34 and 1.37 Å and 1 N at 1.40 Å", "Cl": "2 H at 2.28 Å (130° apart)"}, "lowest_mixture_of_other_formulas": [{"formula": "C3H6N6", "space_group": "P2_1/c", "share_of_atoms": 0.5, "formation_energy_eV_per_atom": -0.23}, {"formula": "NH4Cl", "space_group": "P-43m", "share_of_atoms": 0.4, "formation_energy_eV_per_atom": -0.706, "structure_is_from": "the Materials Project"}, {"formula": "C", "share_of_atoms": 0.1}], "energy_above_that_mixture_meV_per_atom": 298}, "measured": ["Measured at 233 K: a = 4.661 Å, b = 16.297 Å, c = 7.823 Å and β = 98.52° (Laus et al., Crystal Growth & Design, 2005; COD 4504592). The relaxed volume is 4.6% smaller. In the measured cell, the relaxed fractional coordinates put every atom but H within 0.04 Å of its measured place, and every H within 0.20 Å. A measured place of H is often rough, above all where it was found with X-rays, which hardly see H and put it too near the atom that it is bonded to.", "Measured: volume 9.80 Å³/atom (233 K, diffraction)."], "notes_on_the_results": {"notes": ["DFT reaches this structure both by itself and after a learned potential has taken the relaxation's first steps. No distortion of lower symmetry was looked for, except any that an order of spins or orbitals brings, so the crystal may be unstable against one.", "The strongest bonds, judged by their lengths, form separate C₃H₇N₄ groups and single Cl atoms, and the shortest contact between those is H–Cl at 2.28 Å. Between atoms other than H it is C–C at 3.24 Å.", "The relaxed crystal is itself among the listed phases, and the Materials Project or the COD lists a sample in its space group.", "No moments survive from a start with parallel spins.", "The band gap is indirect, from the zone-boundary point k = (0, 1, 0) to the zone-boundary point k = (0.5, 0.5, −0.5). The least direct gap lies at a point near k = (0.52, 0.2, −0.5). Here k is in the reciprocal axes of the conventional cell."]}, "run_times": {"relaxation_and_ground_state": ["The learned potential PET-MAD, first guess at the structure, which DFT may not use (30 atoms): 17 s on 4 vCPUs (AMD EPYC).", "r²SCAN+rVV10 single point, 2 runs (30 atoms, 45 k-points, spin-polarised): 7 to 8 s each on 16 vCPUs (AMD EPYC).", "r²SCAN+rVV10 relaxation, 4 runs (30 atoms): from 8 s (24 k-points, 7 steps) to 13 s (45 k-points, 11 steps) on 16 vCPUs (AMD EPYC), summing to 42 s.", "r²SCAN+rVV10 single point with band energies, 3 runs (30 atoms, 45 k-points): from 7 s (bands at 47 k-points) to 15 s (bands at 102 k-points) on 16 vCPUs (AMD EPYC), summing to 29 s.", "Together these used 24 vCPU-minutes."]}}